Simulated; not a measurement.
{"formula": "ScTi2In", "space_group": "Ama2", "property": "magnetic ground state among collinear orders", "method": {"name": "r²SCAN", "program": "dft", "known_error": "On metals with no moment on V to Ni or in an f shell in our tests, it told rightly whether a magnet has a net moment or is an antiferromagnet in 4 of 7, gave moments to 7 of 18 that have no magnetic order, and made weak magnets' moments several times too large. Its competing phases and elements may have used any of our builds. Put on one zero, their energies agreed within 0.13 meV per atom in nine of ten, but about one magnetic run in fifty ended in another state."}, "notes": ["The moments are spins alone, and a site's is that within a sphere whose radius is about 0.4 of its atom's shortest bond.", "A label such as Ti1 counts that element's sites, in the structure's order.", "The polarisation is averaged over about 0.1 eV.", "r²SCAN can give a metal moments that are too large, or that the real one lacks, and can choose the wrong order."], "caution": "Some of these results are doubtful; see the notes after them.", "structure": {"cell": {"a": 4.913, "b": 10.195, "c": 6.425}, "sites": [["Sc", "4b", 0.25, 0.1028, 0], ["Ti", "4b", 0.25, 0.1014, 0.5051], ["Ti", "4b", 0.25, 0.3605, 0.7652], ["In", "4b", 0.25, 0.3416, 0.2515]], "relaxed_in": "r²SCAN", "starting_structure": "a calculated one from the Open Quantum Materials Database"}, "values": {"magnetic_order": "ferromagnetic", "kind_of_order_is_decided_in_this_method": true, "net_moment_μB_per_formula_unit": 3.82, "magnetisation_T": 0.55, "site_moments_μB": {"Sc": 0.37, "Ti1": 1.15, "Ti2": 1.41, "In": -0.08}, "spin_polarisation_at_fermi_level_percent": 37, "list_of_orders": [{"order": "parallel spins", "energy_meV_per_magnetic_atom": 0}, {"order": "spins opposed in all of the Ti1–Ti2 pairs at 2.90 Å, none at 2.93 Å and none at 3.13 Å", "energy_meV_per_magnetic_atom": 18.6}, {"order": "spins opposed in all of the Ti1–Ti2 pairs at 2.90 Å, none at 2.93 Å and all at 3.13 Å (0.4 to 1.5 μB on Ti)", "energy_meV_per_magnetic_atom": 66}, {"order": "spins opposed in none of the Ti1–Ti2 pairs at 2.90 Å, none at 2.93 Å and all at 3.13 Å", "energy_meV_per_magnetic_atom": 67}]}, "ground_state": {"method": "r²SCAN", "program": "dft", "energy_above_hull_meV_per_atom": 33}, "notes_on_the_results": {"notes": ["By their coarse meshes of k-points, the list's energies can be several meV off.", "This is the lowest state found from 14 collinear starts. The list's distances and energies, per Ti, are from rougher runs with fewer k-points, on the structure relaxed from parallel spins. With the two compared states relaxed and with the full k-points, the best other state lies 16.1 meV per Ti higher. The list leaves out further states, from +69 up."]}}